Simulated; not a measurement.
{"formula": "RuBrF3", "space_group": "Cmmm", "property": "a calculation that gave no result", "of": {"calculation": "magnetocrystalline anisotropy", "settings": {"functional": "r2SCAN", "self-consistent": false}}, "method": {"name": "magnetocrystalline anisotropy, for the crystal as relaxed in r²SCAN+rVV10", "program": "dft"}, "notes": ["The remaining notes are on the crystal's structure and ground state.", "Without a U, the gap in r²SCAN+rVV10 of a compound with moments on an open d shell can be several times too narrow.", "r²SCAN+rVV10 can choose the wrong magnetic order, or give one to a crystal that really has none."], "caution": "The crystal's structure or ground state is in some doubt; see the notes after the results.", "structure": {"cell": {"a": 6.771, "b": 7.187, "c": 6.791}, "sites": [["Ru", "4k", 0, 0, 0.2686], ["Br", "4g", 0.2406, 0, 0], ["F", "4h", 0.1898, 0, 0.5], ["F", "8n", 0, 0.2581, 0.279]], "relaxed_in": "r²SCAN+rVV10", "starting_structure": "a calculated one from the Alexandria database"}, "ground_state": {"method": "r²SCAN+rVV10", "program": "dft", "energy_above_hull_meV_per_atom": 21, "magnetic_order": "antiferromagnetic"}, "notes_on_the_results": {"notes": ["The anisotropy is not settled, since second variation couldn't be solved, and self-consistent runs alone aren't made for an order of so low a symmetry. The finest k-mesh has 75 points, with a smearing of 0.05 eV.", "The remaining notes are on the crystal's structure and ground state.", "The crystal's relaxation began in space group C2/m with 10 atoms in the primitive cell, and ended within 0.03 Å of the higher symmetry of space group Cmmm.", "The ground state leaves out spin–orbit coupling, which is strong on Ru, and can change or remove the moments, and with them the order and any gap."]}, "run_times": {"this_calculation": ["r²SCAN single point with force-theorem magnetic anisotropy, stopped by an error (10 atoms, 75 k-points, spin-polarised): 27 s on 16 vCPUs (Intel Xeon).", "r²SCAN single point (10 atoms, 75 k-points, spin-polarised): 22 s on 4 vCPUs (Intel Xeon).", "pymatgen, Ewald sums of magnetic dipoles: 1 s on 4 vCPUs (AMD EPYC).", "Together these used 8.7 vCPU-minutes."]}}